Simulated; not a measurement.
{"formula": "K2AgBi", "space_group": "Cmcm", "property": "electric field gradients and quadrupole couplings", "method": {"name": "r²SCAN+rVV10", "program": "dft", "known_error": "In our tests on 74 crystals, 83 quadrupole couplings of various elements lay typically 10% from the measured ones, and within 25% four times in five, though small ones can be far off."}, "notes": ["The gradients are for atoms at rest. Vzz is the tensor's principal value of largest size. A coupling is the size of eQVzz/h, for the isotope's tabulated quadrupole moment Q (Stone, IAEA, INDC(NDS)-0833, 2021, and for Bi arXiv:2503.19488). The gradients are calculated with harder PAW data than usual, which can change the gradients at elements other than Bi by about a tenth.", "Spin–orbit coupling is left out, which can move the gradients at and beside Bi. In our tests it moved some heavy elements' by next to nothing, and Bi's in Bi₂Se₃ by over half.", "The remaining notes are on the crystal's structure and ground state.", "The gap in r²SCAN+rVV10 is typically 20 to 30% too narrow, by our tests.", "With spin–orbit coupling a gap in r²SCAN+rVV10 is usually too narrow, so it needn't be nearer the real one than the gap without."], "caution": "Some of these results are doubtful; see the notes after them.", "values": {"sites": {"K": {"Vzz_1e21_V_per_m2": -0.91, "asymmetry": 0.64, "isotope": "39K", "quadrupole_coupling_size_MHz": 1.33, "highest_NQR_line_MHz": 0.709}, "Ag": {"Vzz_1e21_V_per_m2": -17.7, "asymmetry": 0.18}, "Bi": {"Vzz_1e21_V_per_m2": -23.9, "asymmetry": 0.95, "Vzz_axis": "along a", "isotope": "209Bi", "quadrupole_coupling_size_MHz": 244, "highest_NQR_line_MHz": 37.5}}}, "structure": {"cell": {"a": 10.543, "b": 8.387, "c": 6.286}, "sites": [["K", "8g", 0.1732, 0.3486, 0.25], ["Ag", "4a", 0, 0, 0], ["Bi", "4c", 0, 0.7271, 0.25]], "relaxed_in": "r²SCAN+rVV10", "starting_structure": "a measured one from the Crystallography Open Database"}, "ground_state": {"method": "r²SCAN+rVV10", "program": "dft", "energy_above_hull_meV_per_atom": 0, "magnetic_order": "none"}, "notes_on_the_results": {"notes": ["By Löwdin's projections, Bi's p orbital along the axis of Vzz holds 1.62 electrons, and the two across it 1.44 each on average. These counts move charge from anions to cations, so they compare only between sites with like neighbours, and to about 0.03 electron. In our tests an imbalance of under 0.2 electron followed the gradient poorly.", "Where the asymmetry is near 1, Vzz's sign and axis say little.", "The remaining notes are on the crystal's structure and ground state.", "The crystal's relaxation began in space group C222_1 with 8 atoms in the primitive cell, and ended within 0.03 Å of the higher symmetry of space group Cmcm."]}, "run_times": {"this_property": ["r²SCAN+rVV10 single point with electric field gradients (8 atoms, 144 k-points, 800 eV cutoff): 40 s on 4 vCPUs (AMD EPYC).", "r²SCAN+rVV10 single point (8 atoms, 144 k-points): 21 s on 4 vCPUs (AMD EPYC).", "Together these used 4.1 vCPU-minutes."]}}